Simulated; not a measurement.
{"formula": "BiGeTe3", "space_group": "P-31m", "property": "quasiparticle band gap", "method": {"name": "G₀W₀ from r²SCAN, without phonons or spin–orbit coupling", "program": "dft", "known_error": "In our tests on nine simple compounds of Tl, Pb or Bi, G₀W₀ from r²SCAN was 0.7 eV too wide on average without spin–orbit coupling."}, "notes": ["Spin–orbit coupling on Bi and Te can narrow the gap by tenths of an eV or more where their p or d states form a band edge, above all a degenerate one.", "The DFT code gives the quasiparticle levels, and our own scripts extrapolate them in plane waves and k-points and interpolate them onto a denser mesh of k-points.", "Coordinates of k are in the reciprocal axes of the conventional cell."], "structure": {"cell": {"a": 7.359, "c": 7.258}, "sites": [["Bi", "2c", "1/3", "2/3", 0], ["Ge", "2e", 0, 0, 0.1661], ["Te", "6k", 0.3349, 0, 0.277]], "relaxed_in": "r²SCAN+rVV10", "starting_structure": "a calculated one, made by putting other elements into a structure from the Materials Project or the Crystallography Open Database and relaxing it with the learned potential PET-OMat"}, "values": {"band_gap_eV": 0.81, "gap_type": "indirect, but nearly direct", "valence_top_at": "A", "conduction_bottom_at": "near k = (0.34, 0.33, 0.07)", "least_direct_gap_eV": 0.83, "least_direct_gap_at": "A", "numerical_error_eV": 0.09, "quasiparticle_weight_at_valence_top": 0.75, "quasiparticle_weight_at_conduction_bottom": 0.76, "gap_between_the_same_states_in_r²SCAN_eV": 0.5, "gap_between_the_same_states_with_bare_exchange_eV": 4.5, "band_gap_with_spin_orbit_eV": null}, "ground_state": {"method": "r²SCAN+rVV10", "program": "dft", "energy_above_hull_meV_per_atom": 0, "band_gap_eV": 0.49, "band_gap_with_spin_orbit_eV": 0.0, "magnetic_order": "none"}, "notes_on_the_results": {"notes": ["G₀W₀ starts from r²SCAN without rVV10, whose gap on this structure is 0.50 eV.", "Other k-points, in another valley or along a flat band, lie so near an edge in energy that whether the gap is direct is too close to tell. Taken at face value, the conduction band is 0.02 eV higher at A than at a point near k = (0.34, 0.33, 0.07).", "On 24 k-points, with the screening and the empty bands cut off at 100 eV, G₀W₀'s gap is an unconverged 0.79 eV. Extrapolating the mesh, from 8 and 24 points, changes that by +0.03 eV. Extrapolating the basis, by runs with harder PAW files and cutoffs of up to 260 eV on a coarser mesh, and by a remainder that is fitted to higher cutoffs in small cells, changes it by 0.00 eV. An edge lies between the mesh's points, where the correction is interpolated. The numerical error is about ±0.09 eV, mostly from interpolating between the mesh's k-points.", "The gap with spin–orbit coupling isn't given as a value. The coupling leaves r²SCAN with little or no gap. Adding its shifts all the same would leave 0.29 eV, which may be far out."]}, "run_times": {"this_property": ["G₀W₀@r²SCAN quasiparticle energies with their ground state, 4 runs (10 atoms): from 19 s (3 k-points, 850 bands, 100 eV screening cutoff) to 86 s (3 k-points, 1,723 bands, 165 eV screening cutoff) on 4 vCPUs (AMD EPYC), summing to 3.0 min.", "G₀W₀@r²SCAN quasiparticle energies with their ground state, 2 runs (10 atoms): 26 s (24 k-points, 850 bands, 100 eV screening cutoff) and 1.7 min (3 k-points, 3,325 bands, 260 eV screening cutoff) on 16 vCPUs (AMD EPYC).", "r²SCAN+rVV10 single point with band energies, 2 runs (10 atoms, 81 k-points): 13 s (bands at 4 k-points) and 13 s (bands at 1 k-point) on 4 vCPUs (AMD EPYC).", "r²SCAN single point, 2 runs (10 atoms): 6 s (36 k-points) and 9 s (5×5×5 k-mesh) on 4 vCPUs (AMD EPYC).", "r²SCAN single point with band energies (10 atoms, 81 k-points, bands at 66 k-points): 9 s on 16 vCPUs (AMD EPYC).", "r²SCAN single point with band energies, 2 runs (10 atoms, 81 k-points): 10 s (bands at 22 k-points) and 10 s (bands at 21 k-points) on 4 vCPUs (AMD EPYC).", "r²SCAN+SOC single point with band energies (10 atoms, 4×4×4 k-mesh, with a search for the band edges over many further k-points): 14 s on 16 vCPUs (AMD EPYC).", "Together these used 56 vCPU-minutes."]}}